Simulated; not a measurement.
{"formula": "MnRh3Zn2", "space_group": "Cmmm", "property": "orbital make-up of the electronic states", "method": {"name": "r²SCAN, with Löwdin's projections of the states", "program": "our DFT code", "known_error": "In our tests on 61 crystals, our DFT code and VASP agreed within 0.05 eV on a centre and 1 point on a share nine times in ten, but another choice of orbitals often changes a share by 10 to 60% of itself, and typically moves a centre by 0.1 eV, or by 0.3 for an early metal's d and 0.7 for a metal's p."}, "notes": ["Our DFT code projects the states on free atoms' orbitals, made orthogonal by Löwdin's method, and our own script averages over energy, so counts and shares are approximate.", "A shell's centre is the mean energy of the middle 80% of its filled states, over all its element's atoms, and its marks are the means around their 10% and 90% points. Its count includes its share of the bonds, so a formally empty shell has one too.", "In our tests against measurement (in arXiv:1505.05245 and arXiv:2007.11150), r²SCAN put the d states of Zn and Cd 1.6 to 3.2 eV too high.", "Energies are from the Fermi level, and states are counted down to −12 eV, or −17 for Zn 3d. A shell may have gaps between its marks, so its centre is a mean and needn't be a level. Weight in a distant band can pull a mark far out, and the centre too.", "Densities of states are of both spins, and are converged to about 5%, except beside narrow peaks and in dips. Those at the Fermi level are averaged over about 0.1 eV, so beside a steep edge they take in its tail.", "The rest of the states lies in shells that aren't named, such as most elements' outer s, or in no orbital, as between the atoms. Most metals' empty p shells aren't projected on, so their neighbours' counts and shares take in part of that weight.", "The remaining notes are on the crystal's structure and ground state.", "r²SCAN can give a metal moments that are too large, or that the real one lacks, and can choose the wrong order."], "values": {"filled_shells": {"Mn 3d": {"electrons_per_atom": 5.5, "centre_eV": -2.66, "lower_mark_eV": -4.4, "upper_mark_eV": -0.8}, "Rh 4d": {"electrons_per_atom": 8.6, "centre_eV": -2.25, "lower_mark_eV": -4.7, "upper_mark_eV": -0.6}, "Zn 3d": {"electrons_per_atom": 10.0, "centre_eV": -6.8, "lower_mark_eV": -7.1, "upper_mark_eV": -5.8}}, "states_at_the_fermi_level_per_eV_per_atom": 0.49, "mean_states_per_eV_per_atom_in_ranges_from_the_fermi_level": {"−1.5 to 0 eV": 1.27, "−0.3 to 0 eV": 0.76, "0 to 0.3 eV": 0.46, "0 to 1.5 eV": 0.32}, "shares_at_the_fermi_level_percent": {"Rh 4d": 67, "Mn 3d": 15, "Zn 3d": 1, "the rest": 17}, "states_at_the_fermi_level_per_eV_per_atom_of_its_element": {"Mn 3d": 0.44, "Rh 4d": 0.66, "Zn 3d": 0.019}}, "structure": {"cell": {"a": 4.253, "b": 12.746, "c": 5.949}, "sites": [["Mn", "4i", 0, 0.1659, 0], ["Rh", "4k", 0, 0, 0.2505], ["Rh", "8n", 0, 0.3329, 0.2511], ["Zn", "2b", 0.5, 0, 0], ["Zn", "2c", 0.5, 0, 0.5], ["Zn", "4j", 0, 0.1667, 0.5]], "relaxed_in": "r²SCAN", "starting_structure": "a calculated one from the Alexandria database"}, "ground_state": {"method": "r²SCAN", "program": "our DFT code", "energy_above_hull_meV_per_atom": 0, "magnetic_order": "antiferromagnetic"}, "notes_on_the_results": {"notes": ["Within 1.5 eV of the Fermi level the density of states, per eV and atom and averaged over about 0.1 eV, is highest (1.88) at −1.30 eV. It stays above half of that from −2.18 to −0.48 eV, which reaches beyond those 1.5 eV. Within 1.5 eV of the Fermi level it is lowest (0.22) at +0.80 eV."]}, "run_times": {"this_property": ["Our DFT code, r²SCAN single point with density of states (24 atoms, 9×9×9 k-mesh, 16×16×16 k-mesh for the density of states, spin-polarised): 6.5 min on 16 vCPUs (AMD EPYC)."]}}